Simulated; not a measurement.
{"formula": "RuOCl2", "space_group": "Immm", "property": "one free layer's structure and bands, and the energy to peel it off the crystal", "method": {"name": "r²SCAN+rVV10, with HSE06 for the gap that is marked so", "program": "dft", "known_error": "Layers with moments or a Hubbard U are all but untested against measurement, and in our tests of r²SCAN+rVV10 on others its exfoliation energies lay within the wide scatter of measurements for three crystals and 35% under the one measurement for a fourth, the gaps of 11 monolayers were on average a fifth narrower than tunnelling spectra give on a substrate (which itself narrows them), and the ionisation energies of three dichalcogenides were within 0.15 eV of the usual values on a substrate, so that with the narrow gaps their affinities came out 0.4 to 0.6 eV too large, while wide-gap BN's ionisation energy was 1.5 eV too small. Those tests were all without HSE06."}, "notes": ["The gap is called direct or indirect in the zone of the layer's magnetic cell.", "X lies along the layer's a, and Y along its b.", "The layer's values leave out spin–orbit coupling.", "The free layer keeps the order of spins that it has within the crystal, and no other was tried.", "The shortest contact between the crystal's layers is Cl–Cl.", "The layer was relaxed with about 14 Å of vacuum between its images, keeping its symmetry, and wasn't tested for distortions or unstable vibrations. Its cell is converged to about 0.3% by its stress, with any steps made between relaxations in fixed cells.", "The space group and the ground state are the bulk crystal's, as are the sizes of the errors in the later notes, though their warnings about the method hold for the layer too.", "The remaining notes are on the crystal's structure and ground state.", "Without a U, the gap in r²SCAN+rVV10 of a compound with moments on an open d shell can be several times too narrow.", "r²SCAN+rVV10 can choose the wrong magnetic order, or give one to a crystal that really has none."], "caution": "Some of these results are doubtful; see the notes after them.", "structure": {"free_layer": {"layer_group_in_its_standard_setting": "pmmm", "cell": {"a": 3.503, "b": 7.322, "gamma": 90.0}, "columns": ["element", "x", "y", "height_Å", "moment_within_its_sphere_μB"], "atoms": [["Ru", 0.0, 0.0, 0.0, -0.59], ["Ru", 0.0, 0.5, 0.0, 0.59], ["O", 0.0, 0.25, 0.0, 0.0], ["O", 0.0, 0.75, 0.0, 0.0], ["Cl", 0.5, 0.0, -1.625, 0.02], ["Cl", 0.5, 0.5, -1.625, -0.02], ["Cl", 0.5, 0.0, 1.625, 0.02], ["Cl", 0.5, 0.5, 1.625, -0.02]], "relaxed_in": "r²SCAN+rVV10"}, "bulk_crystal": {"cell": {"a": 3.533, "b": 3.662, "c": 11.233}, "sites": [["Ru", "2a", 0, 0, 0], ["O", "2d", 0.5, 0, 0.5], ["Cl", "4j", 0.5, 0, 0.1432]], "relaxed_in": "r²SCAN+rVV10", "starting_structure": "a calculated one from the Materials Project"}}, "values": {"exfoliation_energy_meV_per_Å2": 17.6, "exfoliation_energy_meV_per_atom": 57, "layer_band_gap_eV": 0.9, "layer_gap_is_direct": null, "layer_least_direct_gap_eV": 0.95, "layer_least_direct_gap_at": "S", "layer_band_gap_hse06_eV": 2.12, "layer_ionisation_energy_eV": 6.35, "layer_electron_affinity_eV": 5.45, "layer_magnetic_order": "antiferromagnetic", "layer_thickness_between_outermost_nuclei_Å": 3.25, "layer_strain_when_freed_percent": {"least": -0.8, "greatest": 0.0}, "layer_spacing_in_the_crystal_Å": 5.62, "shortest_contact_between_layers_Å": 3.5}, "ground_state": {"method": "r²SCAN+rVV10", "program": "dft", "energy_above_hull_meV_per_atom": 0, "magnetic_order": "antiferromagnetic"}, "notes_on_the_results": {"notes": ["The layer's gap comes out indirect, with its valence top at Y and its conduction bottom at S, but by under 0.1 eV, too little for the method to settle.", "In HSE06, by the DFT code, at the same positions and without spin–orbit coupling, the layer's gap is 2.12 eV. The crystal's gap in HSE06 is 2.09 eV.", "The cell given is the layer's magnetic one, with 2 times the area of its chemical cell.", "The remaining notes are on the crystal's structure and ground state.", "The ground state leaves out spin–orbit coupling, which is strong on Ru, and can change or remove the moments, and with them the order and any gap."]}, "run_times": {"this_property": ["r²SCAN+rVV10 single point, 3 runs (8 atoms, 315 k-points, spin-polarised): 8 to 16 s each on 16 vCPUs (AMD EPYC), summing to 37 s.", "r²SCAN+rVV10 single point, 2 runs (8 atoms, spin-polarised, cell with vacuum): 13 s (28 k-points) and 23 s (45 k-points) on 4 vCPUs (AMD EPYC).", "r²SCAN+rVV10 relaxation in a fixed cell, 4 runs (8 atoms, 45 k-points, spin-polarised, cell with vacuum): from 7 s to 11 s (both of those: 3 steps) on 16 vCPUs (AMD EPYC), summing to 36 s.", "r²SCAN+rVV10 single point with band energies, 2 runs (8 atoms, 28 k-points, spin-polarised, cell with vacuum): 11 s (bands at 36 k-points) and 16 s (bands at 85 k-points) on 16 vCPUs (AMD EPYC).", "HSE06 single point with band energies, 2 runs (8 atoms, spin-polarised): 28 s (18 k-points, bands at 11 k-points) and 29 s (60 k-points, bands at 8 k-points) on 16 vCPUs (AMD EPYC).", "Together these used 44 vCPU-minutes."]}}